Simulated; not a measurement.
{"formula": "Ba2RhPdIn4", "space_group": "Amm2", "property": "Bader charges", "method": {"name": "r²SCAN, with Bader's analysis of the density", "program": "our DFT code", "known_error": "In our tests on over 100 crystals, our DFT code's and VASP's mean charges of an element differed by 0.01 e in the median, and by about 0.3 e at most, in perchlorates, where our DFT code's match a calculation with all the electrons."}, "notes": ["A Bader charge is not an oxidation state: in a salt it's usually smaller, and in an alloy it also counts how the atoms share the space.", "Our own script averages the atoms' charges, and gives any maximum of the density on a bond between two like atoms of a non-metal or metalloid to those atoms.", "Electrons between the atoms, as in an electride, count as an atom's unless the density has a maximum there."], "structure": {"cell": {"a": 8.033, "b": 4.583, "c": 11.589}, "sites": [["Ba", "2a", 0, 0, 0], ["Ba", "2b", 0.5, 0, 0.0965], ["Rh", "2a", 0, 0, 0.2623], ["Pd", "2b", 0.5, 0, 0.8263], ["In", "4c", 0.1897, 0, 0.7161], ["In", "4c", 0.3027, 0, 0.3792]], "relaxed_in": "r²SCAN", "starting_structure": "a calculated one from the Open Quantum Materials Database"}, "values": {"mean_charges_e": {"Ba": 1.2, "Rh": -1.07, "Pd": -0.99, "In": -0.08}, "mean_basin_volumes_Å3": {"Ba": 28.0, "Rh": 24.4, "Pd": 24.4, "In": 27.1}}, "ground_state": {"method": "r²SCAN", "program": "our DFT code", "energy_above_hull_meV_per_atom": 0, "magnetic_order": "none"}, "run_times": {"this_property": ["Our DFT code, r²SCAN single point with Bader charges (8 atoms, 480 k-points): 49 s on 4 vCPUs (AMD EPYC)."]}}